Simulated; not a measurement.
{"formula": "RuRhGaGe", "space_group": "F-43m", "property": "optical response and colour of a metal", "method": {"name": "r²SCAN", "program": "dft", "known_error": "In our tests on 21 metals, its reflectance near 633 nm missed the measured one by 4 percentage points in the median, but by 19 to 28 in copper, TiN and AuAl₂, and in an earlier test by 38 in VN."}, "notes": ["The spectrum is that of independent particles, without local fields or spin–orbit coupling. The free electrons' damping isn't calculated, but taken as 0.1 eV. The transitions between bands are smeared by 0.1 eV, and their lifetimes, which would smooth peaks and dips, are left out.", "A reflectance is a flat surface's at normal incidence, and the colour is that of its mirror reflection in daylight. They and ε are means over polarisations. The film is free-standing and has that mean ε, and the sunlight is AM1.5G. The sphere is far smaller than the wavelength, and a value for a range is a mean over photon energy. The dip is the lowest clear local minimum from 390 to 750 nm, and its place is only rough.", "The lowest plasmon is taken as the first energy at which ε₁ rises through zero with an ε₂ under 2, or under 5 if that zero is sharp. The strongest peak of energy loss can lie far higher. Over 8 eV ε₁ often grazes zero, so the plasmon can be many eV wide, and another zero could have counted. Its energy hasn't been tested against measurement."], "values": {"unscreened_plasma_energy_of_free_electrons_eV": 3.58, "lowest_plasmon_eV": 19.89, "interband_onset_eV": null, "reflectance_percent": {"450 nm": 57, "550 nm": 51, "633 nm": 49, "650 nm": 49}, "permittivity_at_633_nm": {"ε1": 4.4, "ε2": 19}, "dip_in_reflectance": {"wavelength_nm": 390, "reflectance_percent": 35}, "interband_ε2": {"0.5 eV": 97, "0.75 eV": 45, "1 eV": 35, "1.25 eV": 27, "1.5 eV": 22, "2 eV": 18, "3 eV": 9.6, "5 eV": 5.7}, "colour_CIELAB": {"L*": 77, "a*": -1, "b*": -4, "C*": 4}, "sunlight_absorbed_by_an_opaque_piece_percent": 43, "daylight_through_a_10_nm_film_percent": 22, "absorption_of_a_small_sphere_in_water_um2_per_um3": {"400 to 700 nm": 15, "700 to 1350 nm": 5.7}, "mean_interband_ε2_from_800_to_2500_nm": 39}, "structure": {"cell": {"a": 6.02}, "sites": [["Ru", "4a", 0, 0, 0], ["Rh", "4b", 0.5, 0.5, 0.5], ["Ga", "4c", 0.25, 0.25, 0.25], ["Ge", "4d", 0.75, 0.75, 0.75]], "relaxed_in": "r²SCAN", "starting_structure": "a calculated one from the Alexandria database"}, "ground_state": {"method": "r²SCAN", "program": "dft", "energy_above_hull_meV_per_atom": 82, "magnetic_order": "none"}, "notes_on_the_results": {"notes": ["The mean ε₁ first rises through zero at 0.29 eV, but with an ε₂ of 159 that is too damped to count as a plasmon. The lowest zero that is sharp, or has little loss, is the plasmon at 19.89 eV.", "Up to 8 eV, the mean ε₂ of the transitions between bands has local peaks of 137 at 0.4 eV, 15 at 3.6 eV and 14 at 6.8 eV. It is already over 1 at 0.3 eV, the lowest energy that is looked at, so no onset is given. A clear window, in which it stays under 1 just above the plasmon, is looked for only where the plasmon lies under 5 eV.", "Between 0.5 and 5 eV, a small sphere of it in water absorbs with its most prominent peak at 4.88 eV, where its cross-section for each volume is 60 μm² per μm³ and ε is 0.39 + 6.3i. The sphere's plasmon needs ε₁ near −3.5 and a small ε₂."]}, "run_times": {"this_property": ["r²SCAN single point with independent-particle optics (4 atoms, 10×10×10 k-mesh, 59 bands, k·p interpolation between the k-points): 37 s on 4 vCPUs (Intel Xeon)."]}}